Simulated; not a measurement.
{"formula": "NiO", "space_group": "Fm-3m", "property": "the elastic constants, and the bulk, shear and Young's moduli", "method": {"name": "small strains, starting from the crystal as relaxed in BLYP", "program": "our DFT code", "run_in": "BLYP", "as_run": ["Our DFT code strained the relaxed crystal, in BLYP."], "in_general": "The cell is strained slightly along each independent direction, its atoms are relaxed, and the elastic constants are read from the stresses, in the ground state's own method and magnetic order. The moduli are Hill's means for a dense polycrystal at 0 K. They say how a perfect crystal gives at first, and nothing of when it yields or breaks. Our DFT code, VASP or ABINIT gives the forces and stresses, and our own scripts fit the constants to them. Outside our DFT code they also relax the atoms, and they correct VASP's stress for its cutoff."}, "notes": ["Our DFT code strained the relaxed crystal, in BLYP."], "structure": {"cell": {"a": 4.252}, "sites": [["Ni", "4a", 0, 0, 0], ["O", "4b", 0.5, 0.5, 0.5]], "relaxed_in": "BLYP", "starting_structure": "a measured one from the Crystallography Open Database"}, "values": {"bulk_modulus_in_GPa": 174, "shear_modulus_in_GPa": 74, "Young's_modulus_in_GPa": 194}, "notes_on_the_results": {"notes": ["Elastic constants in GPa (atoms relaxed under strains of about 1%, averaged over magnetic domains): C₁₁ = 290, C₁₂ = 116, C₄₄ = 66.0.", "A polycrystal, by Hill's mean: bulk modulus 174 GPa, shear modulus 73.7 GPa, Young's modulus 194 GPa, Poisson's ratio 0.31."]}, "run_times": {"this_calculation": ["Our DFT code, BLYP relaxation in a fixed cell for the elastic constants, 4 runs (4 atoms, 1,372 k-points, spin-polarised, 1 step): 4 to 8 s each on 16 vCPUs (Intel Xeon), summing to 23 s.", "Our DFT code, BLYP relaxation in a fixed cell for the elastic constants (4 atoms, 1,372 k-points, spin-polarised, 1 step): 4 s on 4 vCPUs (Intel Xeon).", "Together these used 6.4 vCPU-minutes."]}}